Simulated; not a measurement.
{"material": "amorphous SiO₂/largely crystalline HfO₂ with an oxide layer of 50% Ce and 50% Ti", "family": "dipole layers between amorphous silica and largely crystalline hafnia", "design": {"dopant": "Ti", "codopant": "Ce", "share": 50}, "added_cations_1e14_per_cm2": {"Ce": 3.63, "Ti": 3.63}, "method": "Learned potentials made this structure. NEP89 quenched the two films, and PET-MAD relaxed them, and then, with every mass set to 25 u, melted the middle of the stack at 5000 K, held it at 3200 K for 4.5 ps, cooled it to 1400 K in 9 ps and then to 100 K, and relaxed it. r²SCAN at 500 eV (PAW, Γ point, dipole correction) then relaxed it for up to 12 steps, towards 0.12 eV/Å. Atoms tagged 0 stayed where the potentials put them, and those tagged 2 moved as one body. The undoped stacks' and crystalline oxides' values were calculated beforehand in the DFT code, with the same PAW files. A threshold shift is the vacuum step of a blank, which is the same stack with a layer of HfO₂, less this stack's.", "check_against_measurements": "This method missed its check: for six elements, differences between mean shifts were 0.32 V off, where 0.25 was allowed and predicting no change gives 0.44. That supports a large change's direction, and not its size. The other quantities are unchecked. No measured shift was compared for Ce. Measured with Ti alone, in other stacks: about +0.25 V for 1 nm of its oxide (Maeng et al., Applied Physics Letters 96, 082905, 2010).", "limits": "There is no silicon channel, gate metal or fixed charge, and the layer was put at the interface by hand. The potentials have no explicit long-range electrostatics. PET-MAD's energies favour large dipoles more than r²SCAN's do, so it probably exaggerates differences between layers. The slab's free faces can set its gap. The melt's height is fixed by an assumed volume for each oxide, which the added thickness mostly repeats.", "note": "This is one small glass. Its step scatters from glass to glass by 0.6 to 1.2 V, depending on the layer, so only the mean of many is a prediction. A state's shares are as the DFT code divides it among the atoms, and another division would give other shares.", "zero_of_the_shifts": "The blank only adds HfO₂ to HfO₂, which should shift nothing, yet its vacuum step lies 0.26 ± 0.05 V from that of the stack with no layer, for an unknown cause. So the zero of these shifts is unsure by about that much, and those from the blank were mostly more negative than the measured ones.", "threshold_shift_of_all_cells_V": {"mean": -0.348, "standard_error": 0.055, "cells": 124, "mean_from_the_stack_with_no_layer": -0.085}, "r2SCAN": {"vacuum_step_hafnia_less_silica_eV": -0.176, "slab_gap_eV": 0.546, "highest_filled_state_shares": {"O": 0.95, "Si": 0.0, "Hf": 0.05, "Ce": 0.0, "Ti": 0.0}, "lowest_empty_state_shares": {"O": 0.04, "Si": 0.0, "Hf": 0.0, "Ce": 0.96, "Ti": 0.0}, "threshold_shift_V": -0.371, "largest_force_left_eV_per_angstrom": 0.037, "dopants": {"Ce": {"effective_coordination_number": 5.17, "oxygen_bond_angstrom": 2.224, "share_of_its_oxygens_on_Si": 0.35, "share_of_its_oxygens_on_Hf": 0.5}, "Ti": {"effective_coordination_number": 4.34, "oxygen_bond_angstrom": 1.876, "share_of_its_oxygens_on_Si": 0.22, "share_of_its_oxygens_on_Hf": 0.61}}, "Si_O_Si_bridges": 41, "oxygens_on_one_Si": 14, "O_O_bonds": 0}, "structure_from_the_learned_potentials": {"cell_angstrom": [10.5, 10.5, 29.0], "elements": "O O Si Si O O O O O Si O O O Si Si Si O O Si O Si O O Si O Si O Si O O O O O O O Si Si O Si O Si Si Si O O O Si Si O Si O O O O Si O O Si O O O O O O Si O O O O O Si O Hf O O O O Hf Hf Hf O O O O O Hf O Hf O Hf O O O O Hf Hf O O Hf O O O Hf Hf Hf O O O O Hf O O Hf O O Hf Hf O O O O O O O O Hf O Hf O O O O Hf O O O Hf Hf O Hf O O Hf O O Ce O O O O Ce Ti O O O Ti O Ce Ti O O O O O Ce O O Ti", "tags": "010111000101001111101011001110110110000000100001010000011011101101010011221212221111212121112222121211121222112221121122122111121112122122211212111111111111111111111111", "positions_angstrom": [[4.548, 9.423, 6.177], [9.834, 3.478, 9.253], [1.286, 8.733, 8.786], [0.428, 2.36, 9.726], [5.873, 1.913, 12.964], [3.989, 2.14, 10.973], [8.358, 1.677, 8.348], [8.595, 7.397, 7.641], [8.01, 4.345, 7.453], [4.735, 5.39, 9.863], [7.079, 8.586, 5.688], [10.321, 1.116, 10.619], [4.397, 6.359, 8.564], [4.321, 5.8, 7.068], [5.195, 8.817, 11.846], [4.566, 1.26, 12.258], [9.319, 9.117, 9.923], [7.704, 6.761, 12.61], [2.809, 6.878, 15.305], [0.946, 1.65, 8.33], [9.327, 7.632, 9.106], [2.76, 8.645, 8.099], [5.974, 1.403, 9.576], [2.724, 3.935, 14.413], [8.089, 6.135, 5.462], [7.242, 4.876, 6.108], [6.458, 8.357, 10.907], [4.668, 2.379, 9.525], [3.404, 5.405, 14.781], [6.336, 0.711, 5.206], [3.84, 7.983, 11.414], [3.346, 5.223, 10.691], [6.229, 2.314, 7.245], [4.892, 10.354, 11.544], [2.874, 3.73, 12.819], [0.662, 1.818, 6.719], [0.393, 9.435, 6.112], [3.767, 2.085, 8.18], [6.037, 2.273, 5.647], [2.039, 2.406, 6.143], [8.977, 3.139, 7.917], [6.831, 1.205, 8.246], [10.347, 10.019, 10.835], [0.237, 0.528, 5.813], [6.647, 10.227, 7.625], [4.456, 2.57, 5.507], [3.451, 2.866, 6.762], [9.726, 9.726, 13.992], [1.895, 8.942, 5.67], [2.197, 4.378, 11.493], [9.952, 2.892, 6.634], [6.951, 3.549, 5.136], [3.434, 4.455, 7.044], [9.718, 8.455, 5.518], [8.378, 7.651, 6.054], [5.135, 3.912, 9.353], [1.496, 3.218, 10.586], [3.227, 8.516, 6.525], [8.201, 0.23, 16.504], [1.219, 5.588, 11.972], [3.46, 0.981, 13.435], [3.613, 6.975, 6.198], [9.162, 6.993, 20.049], [6.006, 5.858, 10.716], [6.135, 9.835, 6.127], [8.471, 6.702, 10.096], [0.512, 7.299, 8.963], [9.856, 8.229, 14.638], [0.296, 9.447, 7.725], [5.799, 5.492, 6.502], [7.188, 6.906, 11.104], [1.326, 9.442, 10.261], [1.403, 0.098, 22.334], [5.238, 8.852, 21.855], [8.994, 5.668, 17.99], [0.035, 0.101, 23.807], [6.345, 7.027, 20.214], [9.24, 1.847, 23.435], [1.402, 7.098, 22.333], [9.24, 8.846, 23.437], [9.323, 3.831, 19.749], [1.137, 5.196, 18.429], [6.394, 0.19, 20.232], [8.052, 7.73, 16.643], [5.283, 7.101, 23.813], [7.655, 7.252, 18.621], [8.095, 0.097, 23.863], [5.161, 4.945, 16.266], [2.515, 1.848, 22.051], [5.074, 5.302, 19.722], [3.719, 4.984, 17.858], [5.53, 0.658, 15.508], [0.036, 7.1, 23.808], [8.095, 3.598, 23.862], [3.988, 8.846, 23.438], [6.652, 7.098, 22.339], [8.78, 2.866, 13.75], [10.488, 5.353, 21.85], [2.336, 0.31, 18.259], [7.763, 1.848, 22.051], [3.83, 6.901, 19.665], [8.58, 9.129, 19.067], [7.261, 0.003, 18.354], [1.403, 3.598, 22.334], [4.656, 8.797, 19.761], [8.094, 7.097, 23.864], [5.284, 0.1, 23.812], [7.764, 5.349, 22.05], [2.762, 0.234, 16.298], [5.018, 1.876, 19.741], [7.766, 8.847, 22.051], [5.284, 3.6, 23.814], [3.987, 5.347, 23.44], [5.527, 8.577, 13.404], [1.274, 3.464, 20.296], [3.988, 1.846, 23.44], [9.898, 6.928, 16.294], [0.36, 7.676, 17.934], [10.488, 8.852, 21.851], [5.237, 5.352, 21.856], [1.176, 7.081, 20.209], [0.035, 3.599, 23.806], [2.842, 3.598, 23.862], [3.839, 0.171, 19.84], [9.36, 2.73, 16.403], [10.377, 2.017, 19.803], [3.892, 3.648, 20.082], [6.652, 0.097, 22.34], [1.42, 6.514, 16.034], [6.297, 1.8, 18.185], [9.302, 5.386, 15.174], [2.843, 0.097, 23.862], [2.34, 6.898, 18.148], [10.488, 1.852, 21.849], [2.516, 8.848, 22.047], [0.947, 0.138, 20.156], [9.239, 5.348, 23.436], [6.651, 3.598, 22.339], [5.236, 1.853, 21.856], [2.435, 3.584, 18.653], [6.27, 5.525, 18.016], [2.842, 7.097, 23.861], [10.499, 8.753, 19.605], [2.515, 5.348, 22.049], [2.572, 7.827, 14.034], [1.937, 7.598, 12.072], [8.147, 10.034, 13.767], [6.021, 8.839, 18.294], [1.2, 3.694, 14.821], [3.767, 3.084, 15.346], [7.774, 3.573, 18.088], [3.849, 1.14, 15.233], [2.76, 8.854, 18.63], [6.448, 3.645, 20.106], [3.597, 1.983, 18.174], [10.23, 5.531, 19.695], [8.855, 1.403, 18.685], [7.194, 7.768, 14.433], [9.898, 0.833, 16.737], [6.039, 6.225, 15.137], [1.029, 2.084, 18.112], [10.431, 9.601, 12.421], [0.334, 10.157, 17.752], [10.378, 0.369, 14.955], [7.249, 1.604, 14.593], [6.555, 3.549, 16.144], [3.737, 7.254, 16.554], [9.84, 3.714, 14.914]]}, "structure_after_r2SCAN": {"cell_angstrom": [10.5, 10.5, 29.0], "elements": "O O Si Si O O O O O Si O O O Si Si Si O O Si O Si O O Si O Si O Si O O O O O O O Si Si O Si O Si Si Si O O O Si Si O Si O O O O Si O O Si O O O O O O Si O O O O O Si O Hf O O O O Hf Hf Hf O O O O O Hf O Hf O Hf O O O O Hf Hf O O Hf O O O Hf Hf Hf O O O O Hf O O Hf O O Hf Hf O O O O O O O O Hf O Hf O O O O Hf O O O Hf Hf O Hf O O Hf O O Ce O O O O Ce Ti O O O Ti O Ce Ti O O O O O Ce O O Ti", "tags": "010111000101001111101011001110110110000000100001010000011011101101010011221212221111212121112222121211121222112221121122122111121112122122211212111111111111111111111111", "positions_angstrom": [[4.548, 9.423, 6.177], [9.814, 3.472, 9.259], [1.286, 8.733, 8.786], [0.392, 2.332, 9.708], [5.764, 1.749, 12.832], [3.919, 2.125, 10.905], [8.358, 1.677, 8.348], [8.595, 7.397, 7.641], [8.01, 4.345, 7.453], [4.714, 5.394, 9.872], [7.079, 8.586, 5.688], [10.289, 1.098, 10.611], [4.397, 6.359, 8.564], [4.321, 5.8, 7.068], [5.051, 8.768, 11.583], [4.449, 1.142, 12.125], [9.297, 9.114, 9.868], [7.624, 6.908, 12.586], [2.698, 6.665, 15.095], [0.946, 1.65, 8.33], [9.308, 7.623, 9.102], [2.76, 8.645, 8.099], [5.989, 1.437, 9.576], [2.638, 3.678, 14.318], [8.089, 6.135, 5.462], [7.242, 4.876, 6.108], [6.363, 8.331, 10.71], [4.666, 2.384, 9.51], [3.273, 5.175, 14.629], [6.336, 0.711, 5.206], [3.705, 7.92, 11.117], [3.311, 5.22, 10.706], [6.229, 2.314, 7.245], [4.718, 10.295, 11.271], [2.782, 3.545, 12.724], [0.662, 1.818, 6.719], [0.393, 9.435, 6.112], [3.767, 2.085, 8.18], [6.037, 2.273, 5.647], [2.039, 2.406, 6.143], [8.977, 3.139, 7.917], [6.831, 1.205, 8.246], [10.317, 10.001, 10.797], [0.237, 0.528, 5.813], [6.647, 10.227, 7.625], [4.456, 2.57, 5.507], [3.451, 2.866, 6.762], [9.583, 9.57, 13.842], [1.895, 8.942, 5.67], [2.175, 4.286, 11.437], [9.952, 2.892, 6.634], [6.951, 3.549, 5.136], [3.434, 4.455, 7.044], [9.718, 8.455, 5.518], [8.378, 7.651, 6.054], [5.107, 3.924, 9.346], [1.507, 3.18, 10.48], [3.227, 8.516, 6.525], [8.042, -0.071, 16.245], [1.147, 5.458, 11.923], [3.344, 0.805, 13.278], [3.613, 6.975, 6.198], [8.957, 6.727, 19.808], [5.972, 5.835, 10.753], [6.135, 9.835, 6.127], [8.448, 6.694, 10.089], [0.512, 7.299, 8.963], [9.683, 8.085, 14.492], [0.296, 9.447, 7.725], [5.799, 5.492, 6.502], [7.141, 6.931, 11.074], [1.311, 9.456, 10.241], [1.186, -0.188, 22.047], [5.02, 8.567, 21.568], [8.797, 5.392, 17.75], [-0.183, -0.184, 23.52], [6.128, 6.768, 19.931], [9.023, 1.562, 23.147], [1.185, 6.812, 22.046], [9.023, 8.561, 23.15], [9.145, 3.541, 19.465], [0.948, 4.909, 18.128], [6.19, -0.095, 19.936], [7.875, 7.458, 16.412], [5.066, 6.815, 23.526], [7.47, 6.977, 18.384], [7.877, -0.188, 23.575], [5.047, 4.76, 16.014], [2.298, 1.562, 21.763], [4.862, 5.021, 19.451], [3.537, 4.727, 17.573], [5.44, 0.317, 15.284], [-0.182, 6.815, 23.52], [7.877, 3.313, 23.574], [3.77, 8.561, 23.151], [6.434, 6.813, 22.052], [8.733, 2.629, 13.494], [10.27, 5.068, 21.563], [2.16, 0.008, 17.986], [7.546, 1.563, 21.764], [3.626, 6.619, 19.408], [8.392, 8.863, 18.799], [7.069, -0.276, 18.078], [1.185, 3.313, 22.046], [4.467, 8.512, 19.489], [7.877, 6.812, 23.577], [5.066, -0.186, 23.524], [7.546, 5.064, 21.763], [2.658, -0.132, 16.044], [4.822, 1.597, 19.449], [7.548, 8.562, 21.764], [5.066, 3.314, 23.526], [3.77, 5.062, 23.152], [5.281, 8.528, 13.148], [1.102, 3.159, 19.986], [3.77, 1.561, 23.153], [9.73, 6.686, 16.017], [0.133, 7.359, 17.695], [10.271, 8.567, 21.563], [5.02, 5.067, 21.569], [0.967, 6.779, 19.923], [-0.183, 3.314, 23.518], [2.625, 3.313, 23.574], [3.65, -0.11, 19.544], [9.094, 2.466, 16.137], [10.201, 1.737, 19.534], [3.688, 3.363, 19.772], [6.435, -0.188, 22.052], [1.268, 6.354, 15.745], [6.122, 1.535, 17.896], [9.246, 5.091, 14.937], [2.625, -0.188, 23.575], [2.146, 6.622, 17.904], [10.27, 1.567, 21.561], [2.299, 8.563, 21.76], [0.751, -0.133, 19.872], [9.022, 5.062, 23.148], [6.434, 3.313, 22.052], [5.019, 1.568, 21.568], [2.246, 3.3, 18.331], [6.098, 5.263, 17.763], [2.624, 6.812, 23.573], [10.302, 8.481, 19.347], [2.298, 5.063, 21.762], [2.553, 7.599, 13.785], [1.857, 7.446, 11.873], [8.027, 9.921, 13.547], [5.825, 8.564, 17.998], [1.14, 3.389, 14.764], [3.718, 2.836, 15.191], [7.596, 3.312, 17.851], [3.769, 0.864, 15.088], [2.53, 8.564, 18.399], [6.244, 3.371, 19.815], [3.409, 1.692, 17.866], [10.037, 5.275, 19.406], [8.679, 1.115, 18.414], [6.873, 7.849, 14.396], [9.735, 0.576, 16.563], [5.863, 6.089, 14.893], [0.815, 1.778, 17.791], [10.379, 9.478, 12.336], [0.166, 9.839, 17.48], [10.247, 0.225, 14.77], [7.166, 1.466, 14.441], [6.428, 3.345, 15.859], [3.6, 7.052, 16.35], [9.764, 3.424, 14.711]]}, "run_times": ["melt and quench of 2 cells with the learned potential PET-MAD, 64 runs (168 atoms): 2,435 to 5,540 s each on 4 vCPUs (AMD EPYC, Intel Xeon).", "r²SCAN relaxation, 128 runs (168 atoms): 388 to 6,854 s each on 16 vCPUs (AMD EPYC, Intel Xeon).", "HSE06 single point, 3 runs (168 atoms): 588 to 840 s each on 16 vCPUs (AMD EPYC)."]}